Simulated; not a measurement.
{"film": "amorphous In–Ga–Zn oxide (In:Ga:Zn = 1:1:4)", "defect": "one added H", "series": "Added H atoms in amorphous In–Ga–Zn oxide (In:Ga:Zn = 1:1:4), from site to site", "method": "Plane-wave PAW DFT in our DFT code, at the one k-point (¼, ¼, ¼) and at the film's own fixed lattice. r²SCAN found the structures, with the middle of a smooth cutoff at 330 eV in the searches and then at 540 eV. HSE06, DD-PBE0 and HISS are single points at those structures, at 510 eV. DD-PBE0 has 1/ε∞ = 0.272 of exact exchange, by the film's calculated ε∞, and HISS is a double range-separated hybrid. An even number of electrons was relaxed without spin, and then tested for a lower magnetic state in r²SCAN, but in the hybrids only at saddles with a narrow gap. \"HSE06, relaxed\" is no single point, but has each structure converged again in HSE06. At each charge DFT relaxed starting structures about the site, and for a full shell that stayed there a learned potential proposed more. The lowest form at the site was taken, which needn't be the lowest in the cell. Where hops were searched, it then settled, step by step, into any lower minimum that it reaches with its electrons kept, either over less than 0.2 eV or, if that minimum is no hop away, by a way no higher than its lowest hop. Values are for the settled form unless they say otherwise. H was searched throughout one sphere, of radius 3.5 Å about an O, so its forms lie at different places. At +1 it's a hydroxyl. At −1 it was searched as H⁻ on metal, and separately as a hydroxyl beside two electrons that metals trap within 4.2 Å of the H, and a level takes the lower of those in each method unless it says otherwise. That second search mostly began by drawing two metals together as the O between them made way. It had no learned potential, hops or settling, so how fast its form arises is unknown, and charge 0 wasn't started from it. A hop moves an O or H by over 1.5 Å to another site, or changes what an H is bonded to. It keeps any trapped electrons at every minimum and saddle on its way, and in r²SCAN has a barrier back of at least 0.15 eV. Its barrier is r²SCAN's highest saddle over the start, with no zero-point energy or correction for images. Where it has several, those within 0.1 eV of that one were tested too, and some lower ones, as where its prefactor is large. Its rate adds the waiting time over any of them that lengthens the wait by a quarter or more in some method. An untested one may still be the slowest. A rate is along that one way, and counts no time in any minimum but the start. A hop's end may fall further. A single hop may be undone, so these aren't the activation energies of diffusion. Climbing-image nudged elastic bands (NEBs) ran towards the likeliest neighbouring minima. A saddle was sought at each hump, and any that converged was relaxed down both sides, until saddles, or NEBs with no hump, joined the two ends, or a few rounds had run. The lowest hops found are given, with each sort of end in turn. Rates are from harmonic transition-state theory with quantum modes and no thermal expansion, times Skodje and Truhlar's tunnelling factor for a parabolic barrier. A prefactor is one saddle's rate divided by exp(−barrier/kT), so it includes the zero-point energy, which the barrier leaves out. Every method's rate has r²SCAN's prefactor, in which any other mode within 15 cm⁻¹ of zero counts as 15. The modes are the whole cell's, at the lower cutoff. Structures and charges are r²SCAN's. In, Ga and Zn count as bonded to O within 2.65, 2.35 and 2.5 Å, and to H within 2.45, 2.2 and 2.25. A bond to O is broken or made if it passes that by 0.15 Å on both sides. Coordinates are in Å from the O, the vacant site, the H or the middle of two H.", "film's_making": "The film is modelled by 6 cubic, periodic and stoichiometric cells of 156 atoms, with no surface and no hydrogen of their own. A learned potential cooled each from a melt, at 10 K/ps from 1,900 to 700 K, at no pressure. 2 more of this film's cells were dropped for beginning to crystallise. r²SCAN relaxed the cells to zero pressure, though a cube keeps a shear stress of about 1 GPa, and aged them: it put a vacancy (neutral, and +2) or a proton at each O, or a hydride beside each metal atom, relaxed, undid that and relaxed again, and kept any form that was over 0.04 eV lower with no O–O or metal–metal bond. A wider search can still find lower ones. A sputtered or ALD film isn't made so, and its structure may differ.", "known_errors": "At 34 sites r²SCAN's search was repeated with twice the effort and another seed. Of their 50 lowest barriers, 37 stayed within 0.05 eV. The rest moved by a median of 24%, and three several-fold, mostly as the defect began in another form. At the full cutoff and with opposite finite differences, 12 hops' r²SCAN prefactors moved by 0.08 of a decade (root mean square; 20%), but the harmonic approximation itself wasn't tested. Converged again in cells eight times as large, in r²SCAN at the lower cutoff, 61 barriers moved by 0.10 eV (root mean square; 12% of their mean), and most where the defect rearranges the film widely. Nine more had saddles whose filled level lay over r²SCAN's conduction edge or within 0.3 eV of it, and at least four of those ionised. Even with their electrons kept at the defect, the nine fell by 25% on average (17% in HSE06 at those structures), and two by over 75%. At the same structures, 31 r²SCAN barriers differed in VASP by 0.05 eV (root mean square; 6%). Against the RPA at the same structures, 36 barriers of defects with H were on average 12% lower in r²SCAN, and 7 to 8% in HSE06 and DD-PBE0, while HISS's scattered by 12%. For 24 of bare vacancies, the root mean square difference was 5% in HSE06 and DD-PBE0, 10% in r²SCAN and 14% in HISS. ", "lab_check": "We found no measurement of single hops in a film, or of H⁻'s, so only H⁺'s long-range diffusion was tested. For H⁺ in crystalline In₂O₃, HSE06's diffusivity at 450 °C was 6 times the measured one, within our bar of 30 times, but its activation energy was 44% (0.21 eV) too high, which misses our bar of 25%. In amorphous InGaZnO₄, HSE06's diffusivity (a geometric mean of eight cells) was off from four measured ones by a factor of 12 (from the logarithms' root mean square), within the bar of 30, being about 12 times too low at 100 °C and 19 times too high at 400. Its activation energy was 54% (0.44 eV) over the slope through those four, which misses the bar of 25%, and the other methods' were 46 to 68% over. The search was widened after the first comparison, in which HSE06 had a factor of 14 and 61%. The four are from one study, by way of a later paper's figure, of films rich in H whose ratio we took to be 1:1:1, and don't lie on one line: deuterium's slope up to 200 °C is 0.89 eV, and H's from 300 °C is 1.29. In crystalline ZnO, where we set no bar as measured slopes disagree, HSE06's diffusivity at 300 °C was about 85 times two measured ones, which traps may lower. Models of films' anneals and transistors' drift that were built on like calculations have missed their tests against measurements.", "cell": {"atoms": "In12 Ga12 Zn48 O84", "side_Å": 12.55, "film's_density_g/cm³": 5.7}, "site": "cell 5, site 98, an O that was chosen at random, apart from its cell's others", "charges": [{"charge": "+1", "start": {"hydrogen_is": "a hydroxyl", "hydrogen": [{"nearest_O_Å": 0.982, "next_O_Å": 1.81, "between_those_O_Å": 2.74, "nearest_O's_metals": "Zn at 1.99 Å (4 O), In at 2.17 Å (6 O), Ga at 2.27 Å (5 O)", "Bader_charge_e": 0.61}]}, "search": "17 relaxations at neighbouring places, 32 NEBs and 30 saddles, after pooling with another search in this cell", "hops": [{"hop": "the proton moves to another O", "saddles_on_the_way": 2, "at_the_highest": "a rearrangement on the way", "H_moves_Å": [1.33], "film's_change": {"furthest_move": "Zn by 1.63 Å", "move_over_0.5_Å": "2 Zn and 2 O", "bonds_broken": "1 Ga–O and 1 Zn–O", "bonds_made": "3 Zn–O"}, "saddle": {"its_unstable_mode_moves_most": "Zn", "hydrogen": [{"nearest_O_Å": 1.006, "next_O_Å": 1.69, "between_those_O_Å": 2.68, "nearest_O's_metals": "Ga at 1.92 Å (4 O), Zn at 2.07 Å (4 O), In at 2.29 Å (5 O)", "Bader_charge_e": 0.62}], "moving_O's_metals": "Ga at 1.84 Å (4 O), Zn at 1.96 Å (4 O), Zn at 2.04 Å (5 O)", "atoms_within_3.5_Å_of_the_moving_O_xyz": "O 0.00 0.00 0.00; Ga 1.68 0.36 -0.65; Zn -1.12 -1.37 -0.85; Zn -1.47 1.19 0.75; O -2.79 -0.63 -0.15; O 1.76 -0.52 -2.36; O 1.88 2.08 -1.28; H 1.87 -1.45 -1.99; Zn 0.19 -2.81 1.34; Zn 0.70 3.09 -0.27; O -1.11 2.98 0.06; O 3.19 -0.29 0.15; O -1.59 0.91 2.71; O -0.56 -2.04 -2.54; O -0.73 -3.37 -0.20", "imaginary_wavenumber_cm⁻¹": 58}, "end": {"hydrogen_is": "a hydroxyl", "hydrogen": [{"nearest_O_Å": 1.013, "next_O_Å": 1.64, "between_those_O_Å": 2.65, "nearest_O's_metals": "Ga at 1.92 Å (4 O), Zn at 2.06 Å (4 O), In at 2.28 Å (5 O)", "Bader_charge_e": 0.62}]}, "end_over_the_start_eV": {"r²SCAN": 0.46, "HSE06": 0.42, "DD-PBE0": 0.41, "HISS": 0.4, "HSE06, relaxed": 0.42}, "barrier_eV": {"r²SCAN": 0.64, "HSE06": 0.6, "DD-PBE0": 0.59, "HISS": 0.53, "HSE06, relaxed": 0.6}, "barrier's_range_across_methods": {"eV": 0.12, "percent_of_their_mean": 20}, "zero-point_change_eV": 0.01, "rates": {"100 °C": {"prefactor_THz": 3.1, "log10_of_the_rate_per_second": {"r²SCAN": 3.8, "HSE06": 4.4, "DD-PBE0": 4.5, "HISS": 5.4, "HSE06, relaxed": 4.4}, "range_in_decades": 1.6, "H's_rate_over_D's": 1.0}, "250 °C": {"prefactor_THz": 3.3, "log10_of_the_rate_per_second": {"r²SCAN": 6.3, "HSE06": 6.7, "DD-PBE0": 6.8, "HISS": 7.4, "HSE06, relaxed": 6.8}, "range_in_decades": 1.1, "H's_rate_over_D's": 1.1}, "400 °C": {"prefactor_THz": 3.4, "log10_of_the_rate_per_second": {"r²SCAN": 7.7, "HSE06": 8.0, "DD-PBE0": 8.1, "HISS": 8.6, "HSE06, relaxed": 8.0}, "range_in_decades": 0.9, "H's_rate_over_D's": 1.1}}}, {"hop": "the proton moves to another O", "saddles_on_the_way": 1, "H_moves_Å": [2.97], "film's_change": {"furthest_move": "O by 0.53 Å", "move_over_0.5_Å": "1 O and 1 Ga", "bonds_broken": "1 Ga–O", "bonds_made": "1 Zn–O"}, "saddle": {"its_unstable_mode_moves_most": "H", "hydrogen": [{"nearest_O_Å": 1.218, "next_O_Å": 1.22, "between_those_O_Å": 2.4, "nearest_O's_metals": "Ga at 1.92 Å (4 O), Zn at 1.98 Å (4 O), In at 2.15 Å (6 O)", "Bader_charge_e": 0.59}], "atoms_within_3.5_Å_of_the_moving_H_xyz": "H 0.00 0.00 0.00; O 0.21 1.20 -0.03; O -0.60 -1.05 -0.18; In -1.67 0.89 -1.01; Zn 0.87 1.07 1.84; Ga 1.25 1.12 -1.64; Ga -1.00 -1.60 1.54; O 2.07 -0.48 -1.26; Zn 0.75 -2.01 -1.26; O -0.09 -0.47 2.62; O -0.26 0.74 -2.66; O -2.79 1.41 0.73; O 2.73 0.71 1.56; Zn 3.15 -0.90 0.64", "imaginary_wavenumber_cm⁻¹": 754}, "end": {"hydrogen_is": "a hydroxyl", "hydrogen": [{"nearest_O_Å": 0.992, "next_O_Å": 1.77, "between_those_O_Å": 2.66, "nearest_O's_metals": "Ga at 1.89 Å (4 O), Zn at 2.02 Å (4 O), In at 2.49 Å (6 O)", "Bader_charge_e": 0.59}]}, "end_over_the_start_eV": {"r²SCAN": 0.9, "HSE06": 0.87, "DD-PBE0": 0.86, "HISS": 0.82, "HSE06, relaxed": 0.86}, "barrier_eV": {"r²SCAN": 1.06, "HSE06": 1.05, "DD-PBE0": 1.05, "HISS": 1.05, "HSE06, relaxed": 1.05}, "barrier's_range_across_methods": {"eV": 0.01, "percent_of_their_mean": 1}, "zero-point_change_eV": -0.08, "rates": {"100 °C": {"prefactor_THz": 160.0, "log10_of_the_rate_per_second": {"r²SCAN": -0.1, "HSE06": 0.0, "DD-PBE0": 0.0, "HISS": 0.0, "HSE06, relaxed": 0.1}, "range_in_decades": 0.1, "H's_rate_over_D's": 3.5}, "250 °C": {"prefactor_THz": 69.0, "log10_of_the_rate_per_second": {"r²SCAN": 3.7, "HSE06": 3.7, "DD-PBE0": 3.7, "HISS": 3.7, "HSE06, relaxed": 3.8}, "range_in_decades": 0.1, "H's_rate_over_D's": 2.5}, "400 °C": {"prefactor_THz": 44.0, "log10_of_the_rate_per_second": {"r²SCAN": 5.7, "HSE06": 5.8, "DD-PBE0": 5.8, "HISS": 5.8, "HSE06, relaxed": 5.8}, "range_in_decades": 0.1, "H's_rate_over_D's": 2.1}}}, {"hop": "the proton moves to another O", "saddles_on_the_way": 1, "H_moves_Å": [2.72], "film's_change": {"furthest_move": "O by 0.63 Å", "move_over_0.5_Å": "2 O", "bonds_broken": "1 Ga–O and 1 Zn–O", "bonds_made": "1 Zn–O"}, "saddle": {"its_unstable_mode_moves_most": "H", "hydrogen": [{"nearest_O_Å": 1.197, "next_O_Å": 1.27, "between_those_O_Å": 2.42, "nearest_O's_metals": "Zn at 2.01 Å (4 O), Ga at 2.12 Å (5 O), In at 2.17 Å (6 O)", "Bader_charge_e": 0.6}], "atoms_within_3.5_Å_of_the_moving_H_xyz": "H 0.00 0.00 0.00; O -1.10 0.21 -0.43; O 0.87 -0.35 0.87; Zn -1.10 -0.26 1.52; Ga -0.22 -0.34 -2.28; O 0.43 -1.88 -1.47; Zn 1.41 -2.17 0.38; Zn 2.39 0.80 1.16; O 0.65 1.26 -2.44; O -0.49 2.86 0.84; In -3.03 -0.53 -1.09; Zn 1.09 3.17 -0.17; O -1.76 -1.81 2.38", "imaginary_wavenumber_cm⁻¹": 1038}, "end": {"hydrogen_is": "a hydroxyl", "hydrogen": [{"nearest_O_Å": 0.994, "next_O_Å": 1.71, "between_those_O_Å": 2.64, "nearest_O's_metals": "Zn at 1.99 Å (4 O), Zn at 2.00 Å (4 O), Zn at 2.15 Å (4 O)", "Bader_charge_e": 0.6}]}, "end_over_the_start_eV": {"r²SCAN": 0.4, "HSE06": 0.33, "DD-PBE0": 0.32, "HISS": 0.23, "HSE06, relaxed": 0.33}, "barrier_eV": {"r²SCAN": 1.07, "HSE06": 1.09, "DD-PBE0": 1.1, "HISS": 1.17, "HSE06, relaxed": 1.09}, "barrier's_range_across_methods": {"eV": 0.1, "percent_of_their_mean": 9}, "zero-point_change_eV": -0.13, "rates": {"100 °C": {"prefactor_THz": 480.0, "log10_of_the_rate_per_second": {"r²SCAN": 0.2, "HSE06": 0.0, "DD-PBE0": -0.2, "HISS": -1.1, "HSE06, relaxed": 0.0}, "range_in_decades": 1.3, "H's_rate_over_D's": 5.3}, "250 °C": {"prefactor_THz": 120.0, "log10_of_the_rate_per_second": {"r²SCAN": 3.8, "HSE06": 3.6, "DD-PBE0": 3.5, "HISS": 2.8, "HSE06, relaxed": 3.6}, "range_in_decades": 1.0, "H's_rate_over_D's": 3.1}, "400 °C": {"prefactor_THz": 60.0, "log10_of_the_rate_per_second": {"r²SCAN": 5.8, "HSE06": 5.6, "DD-PBE0": 5.5, "HISS": 5.0, "HSE06, relaxed": 5.6}, "range_in_decades": 0.7, "H's_rate_over_D's": 2.4}}}, {"hop": "the proton moves to another O", "saddles_on_the_way": 1, "H_moves_Å": [2.5], "film's_change": {"furthest_move": "Ga by 0.60 Å", "move_over_0.5_Å": "1 Ga and 1 O", "bonds_broken": "1 Ga–O", "bonds_made": "1 Zn–O"}, "saddle": {"its_unstable_mode_moves_most": "H", "hydrogen": [{"nearest_O_Å": 1.248, "next_O_Å": 1.29, "between_those_O_Å": 2.5, "nearest_O's_metals": "Zn at 1.93 Å (4 O), Zn at 1.99 Å (4 O), Zn at 2.03 Å (4 O), In at 2.45 Å (6 O)", "Bader_charge_e": 0.59}], "atoms_within_3.5_Å_of_the_moving_H_xyz": "H 0.00 0.00 0.00; O -1.09 0.21 -0.57; O 0.94 -0.64 0.61; In -0.56 -2.08 0.11; Zn -2.22 0.77 0.88; O 0.74 2.35 -0.76; Zn -0.66 1.68 -1.85; Ga 2.19 -1.28 -0.74; O -1.73 -1.12 1.67; O 0.78 -1.94 -1.77; Ga 0.76 2.45 1.10; O -0.88 1.93 1.92; Zn -2.38 -0.81 -1.77; Zn -0.84 0.18 2.99; Zn 1.76 -1.25 2.44; O 0.66 0.83 -3.09; O 2.21 1.68 1.96; O 3.26 0.13 -1.16", "imaginary_wavenumber_cm⁻¹": 1321}, "end": {"hydrogen_is": "a hydroxyl", "hydrogen": [{"nearest_O_Å": 0.987, "next_O_Å": 1.92, "between_those_O_Å": 2.63, "nearest_O's_metals": "Zn at 1.93 Å (4 O), Zn at 2.02 Å (4 O), Zn at 2.09 Å (4 O), In at 2.62 Å (6 O)", "Bader_charge_e": 0.61}]}, "end_over_the_start_eV": {"r²SCAN": 1.08, "HSE06": 1.07, "DD-PBE0": 1.06, "HISS": 1.02, "HSE06, relaxed": 1.07}, "barrier_eV": {"r²SCAN": 1.58, "HSE06": 1.61, "DD-PBE0": 1.63, "HISS": 1.74, "HSE06, relaxed": 1.61}, "barrier's_range_across_methods": {"eV": 0.16, "percent_of_their_mean": 10}, "zero-point_change_eV": -0.15, "rates": {"100 °C": {"prefactor_THz": 6200.0, "log10_of_the_rate_per_second": {"r²SCAN": -5.5, "HSE06": -6.0, "DD-PBE0": -6.3, "HISS": -7.7, "HSE06, relaxed": -6.0}, "range_in_decades": 2.2, "H's_rate_over_D's": 7.6}, "250 °C": {"prefactor_THz": 1000.0, "log10_of_the_rate_per_second": {"r²SCAN": -0.2, "HSE06": -0.5, "DD-PBE0": -0.7, "HISS": -1.8, "HSE06, relaxed": -0.5}, "range_in_decades": 1.6, "H's_rate_over_D's": 3.5}, "400 °C": {"prefactor_THz": 450.0, "log10_of_the_rate_per_second": {"r²SCAN": 2.8, "HSE06": 2.6, "DD-PBE0": 2.4, "HISS": 1.6, "HSE06, relaxed": 2.6}, "range_in_decades": 1.2, "H's_rate_over_D's": 2.6}}}]}, {"charge": "−1", "start": {"hydrogen_is": "H on metal", "hydrogen": [{"nearest_O_Å": 2.638, "its_metals": "Zn at 1.67 Å (3 O), In at 1.97 Å (6 O)", "Bader_charge_e": -0.44}]}, "search": "22 relaxations at neighbouring places, 15 NEBs and 15 saddles", "ionising": "It can give electrons to the conduction band, as it becomes a hydroxyl. In r²SCAN the lowest such way found has its top 1.31 eV over the start. That is only an upper bound, and has no rate, since the band lies well over its true edge at this k-point.", "hops": [{"hop": "H moves among the metals", "saddles_on_the_way": 1, "H_moves_Å": [1.72], "film's_change": {"furthest_move": "Zn by 1.07 Å", "move_over_0.5_Å": "2 Zn and 1 O", "bonds_broken": "1 Zn–O", "bonds_made": "1 Zn–O"}, "saddle": {"its_unstable_mode_moves_most": "Zn", "hydrogen": [{"nearest_O_Å": 2.864, "its_metals": "Zn at 1.73 Å (3 O), Zn at 2.22 Å (3 O)", "Bader_charge_e": -0.45}], "atoms_within_3.5_Å_of_the_moving_H_xyz": "H 0.00 0.00 0.00; Zn -0.06 1.47 -0.91; Zn 0.07 -1.97 1.02; O -1.78 1.10 -1.95; O 0.14 -1.31 -2.56; Zn 1.54 -2.00 -1.40; In -2.24 -1.06 -1.69; O -3.07 -0.04 0.02; O 0.20 1.65 2.58; O 1.43 -1.52 2.37; O -1.46 -1.76 2.23; Zn -0.39 -0.06 3.20; O 1.08 1.86 -2.43; O 2.97 -1.31 -0.31; O 0.70 -3.29 -0.19; O 0.13 3.36 -0.29", "imaginary_wavenumber_cm⁻¹": 80}, "end": {"hydrogen_is": "H on metal", "hydrogen": [{"nearest_O_Å": 2.9, "its_metals": "Zn at 1.58 Å (3 O)", "Bader_charge_e": -0.41}]}, "end_over_the_start_eV": {"r²SCAN": 0.28, "HSE06": 0.33, "DD-PBE0": 0.35, "HISS": 0.43, "HSE06, relaxed": 0.33}, "barrier_eV": {"r²SCAN": 0.54, "HSE06": 0.57, "DD-PBE0": 0.59, "HISS": 0.68, "HSE06, relaxed": 0.57}, "barrier's_range_across_methods": {"eV": 0.15, "percent_of_their_mean": 25}, "zero-point_change_eV": -0.08, "rates": {"100 °C": {"prefactor_THz": 130.0, "log10_of_the_rate_per_second": {"r²SCAN": 6.9, "HSE06": 6.4, "DD-PBE0": 6.1, "HISS": 4.9, "HSE06, relaxed": 6.5}, "range_in_decades": 2.0, "H's_rate_over_D's": 1.4}, "250 °C": {"prefactor_THz": 87.0, "log10_of_the_rate_per_second": {"r²SCAN": 8.8, "HSE06": 8.5, "DD-PBE0": 8.2, "HISS": 7.4, "HSE06, relaxed": 8.5}, "range_in_decades": 1.4, "H's_rate_over_D's": 1.2}, "400 °C": {"prefactor_THz": 72.0, "log10_of_the_rate_per_second": {"r²SCAN": 9.8, "HSE06": 9.6, "DD-PBE0": 9.4, "HISS": 8.7, "HSE06, relaxed": 9.6}, "range_in_decades": 1.1, "H's_rate_over_D's": 1.1}}}, {"hop": "from H on metal to a hydroxyl", "saddles_on_the_way": 1, "H_moves_Å": [1.97], "film's_change": {"furthest_move": "O by 0.50 Å", "bonds_broken": "1 In–O"}, "saddle": {"its_unstable_mode_moves_most": "H", "hydrogen": [{"nearest_O_Å": 1.413, "next_O_Å": 2.53, "between_those_O_Å": 3.19, "nearest_O's_metals": "Zn at 2.03 Å (5 O), In at 2.06 Å (5 O), Zn at 2.10 Å (4 O)", "its_metals": "In at 1.96 Å (5 O), Zn at 2.11 Å (3 O)", "Bader_charge_e": -0.04}], "atoms_within_3.5_Å_of_the_moving_H_xyz": "H 0.00 0.00 0.00; O -1.19 0.75 0.16; In -0.12 -0.61 -1.86; Zn 1.51 -1.32 0.65; In -1.63 -0.31 1.87; O 0.24 -1.25 2.19; O 0.01 1.59 -2.14; Zn -1.17 2.66 -0.51; O -2.50 -0.92 -1.76; Zn -3.13 0.62 -0.64; Zn 1.48 0.42 3.00", "imaginary_wavenumber_cm⁻¹": 1433}, "end": {"hydrogen_is": "a hydroxyl", "hydrogen": [{"nearest_O_Å": 0.976, "next_O_Å": 2.22, "between_those_O_Å": 2.77, "nearest_O's_metals": "Zn at 2.06 Å (5 O), In at 2.10 Å (5 O), Zn at 2.11 Å (4 O)", "Bader_charge_e": 0.53}], "trapped_electrons": {"of_the_highest_filled_level": "In with 5 O has 17% (and gains 0.67 e), Zn with 3 O has 14% (and gains 0.29 e)", "closest_of_those_metals": "In–Zn at 3.00 Å, against 4.14 in the perfect film"}}, "end_over_the_start_eV": {"r²SCAN": 0.57, "HSE06": 0.54, "DD-PBE0": 0.59, "HISS": 0.77, "HSE06, relaxed": 0.51}, "barrier_eV": {"r²SCAN": 1.41, "HSE06": 1.45, "DD-PBE0": 1.5, "HISS": 1.73, "HSE06, relaxed": 1.45}, "barrier's_range_across_methods": {"eV": 0.32, "percent_of_their_mean": 21}, "zero-point_change_eV": -0.09, "rates": {"100 °C": {"prefactor_THz": 1600.0, "log10_of_the_rate_per_second": {"HSE06": -4.4, "DD-PBE0": -5.0, "HISS": -8.1, "HSE06, relaxed": -4.3}, "range_in_decades": 3.8, "H's_rate_over_D's": 5.6}, "250 °C": {"prefactor_THz": 330.0, "log10_of_the_rate_per_second": {"HSE06": 0.5, "DD-PBE0": 0.1, "HISS": -2.1, "HSE06, relaxed": 0.6}, "range_in_decades": 2.7, "H's_rate_over_D's": 2.3}, "400 °C": {"prefactor_THz": 200.0, "log10_of_the_rate_per_second": {"HSE06": 3.4, "DD-PBE0": 3.1, "HISS": 1.4, "HSE06, relaxed": 3.5}, "range_in_decades": 2.1, "H's_rate_over_D's": 1.9}}, "notes": ["At the saddle, in r²SCAN, the highest filled level lies over the conduction edge or within 0.3 eV of it, so in a larger cell the band may take its electrons.", "At the end, in r²SCAN, the highest filled level lies over the conduction edge or within 0.3 eV of it, so in a larger cell the band may take its electrons."]}]}], "note_on_the_runs": "A run of rough relaxations has up to four, with the time of all and the steps of the longest.", "run_times": ["rough r²SCAN relaxations of a search, in our DFT code, 11 runs (157 atoms): 79 to 484 s each on 8 vCPUs (AMD EPYC, Intel Xeon).", "rough r²SCAN bands, with their saddles and descents, in our DFT code, 47 runs (157 atoms): 133 to 2,455 s each on 8 vCPUs (AMD EPYC, Intel Xeon).", "a rough r²SCAN saddle and its descents, in our DFT code (157 atoms): 251 s on 4 vCPUs (AMD EPYC).", "r²SCAN saddle search and single point, in our DFT code, 7 runs (157 atoms): 272 to 421 s each on 8 vCPUs (AMD EPYC, AMD EPYC 9755).", "single points in HSE06, DD-PBE0, HISS, with the search for lower states, in our DFT code, 2 runs (157 atoms): 37 to 38 s each on one H100.", "HSE06 saddle search and single point, in our DFT code (157 atoms): 26 s on one H100.", "r²SCAN relaxation and single point, in our DFT code, 6 runs (157 atoms): 223 to 242 s each on 8 vCPUs (AMD EPYC, AMD EPYC 9755).", "HSE06 relaxation and single point, in our DFT code (157 atoms): 22 s on one H100.", "the whole cell's rough r²SCAN force constants, by finite differences, in our DFT code, 7 runs (157 atoms): 157 to 213 s each on one H200.", "the whole cell's rough r²SCAN force constants, by finite differences, in our DFT code, 2 runs (157 atoms): 155 to 171 s each on one H100.", "single points in HSE06, DD-PBE0, HISS, with the search for lower states, in our DFT code, 10 runs (157 atoms): 34 to 70 s each on one H200.", "HSE06 saddle search and single point, in our DFT code, 5 runs (157 atoms): 23 to 34 s each on one H200.", "HSE06 relaxation and single point, in our DFT code, 5 runs (157 atoms): 23 to 35 s each on one H200.", "single points in r²SCAN, HSE06, DD-PBE0, HISS, with the search for lower states, in our DFT code, 2 runs (157 atoms): 39 to 45 s each on one H100."]}